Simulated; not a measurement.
{"formula": "UPtGe", "space_group": "Imm2", "property": "optical response and colour of a metal", "method": {"name": "r²SCAN", "program": "dft", "known_error": "In our tests on 21 metals, its reflectance near 633 nm missed the measured one by 4 percentage points in the median, but by 19 to 28 in copper, TiN and AuAl₂, and in an earlier test by 38 in VN."}, "notes": ["The spectrum is that of independent particles, without local fields or spin–orbit coupling. The free electrons' damping isn't calculated, but taken as 0.1 eV. The transitions between bands are smeared by 0.1 eV, and their lifetimes, which would smooth peaks and dips, are left out.", "A reflectance is a flat surface's at normal incidence, and the colour is that of its mirror reflection in daylight. They and ε are means over polarisations. The film is free-standing and has that mean ε, and the sunlight is AM1.5G. The sphere is far smaller than the wavelength, and a value for a range is a mean over photon energy.", "These are the figures of the magnetic order that is given, and can change much with that order. The plasma energy and colour can be far off if the moments are false. Correlation, which makes the electrons of a narrow f band heavier, is left out, so the real plasma energies are probably lower. Its magnetic order, with its orbitals, has less symmetry than the structure, and so adds to any difference between polarisations. Domains, or warmth, would average that part out. r²SCAN misplaces the f levels of uranium, so the transitions from or to them are unreliable.", "The lowest plasmon is taken as the first energy at which ε₁ rises through zero with an ε₂ under 2, or under 5 if that zero is sharp. The strongest peak of energy loss can lie far higher. Over 8 eV ε₁ often grazes zero, so the plasmon can be many eV wide, and another zero could have counted. Its energy hasn't been tested against measurement.", "The remaining notes are on the crystal's structure and ground state.", "A partly filled 5f shell has several states in r²SCAN, and a calculation can end in one that is up to 0.1 eV per atom above the lowest, with another gap and another ranking of the magnetic orders. In our tests, r²SCAN's volumes for metals with moments on uranium ran from 4% too small to 7% too large.", "DFT can miss strong correlation in the 5f bands of uranium, so the real states at the Fermi level may be quite different.", "r²SCAN can give a metal moments that are too large, or that the real one lacks, and can choose the wrong order."], "caution": "The crystal's structure or ground state is in some doubt; see the notes after the results.", "structure": {"cell": {"a": 4.375, "b": 7.252, "c": 7.582}, "sites": [["U", "2a", 0, 0, 0], ["U", "2b", 0, 0.5, 0.0559], ["Pt", "4d", 0, 0.2144, 0.3599], ["Ge", "4d", 0, 0.2848, 0.6892]], "relaxed_in": "r²SCAN", "starting_structure": "a measured one from the Crystallography Open Database"}, "values": {"unscreened_plasma_energy_of_free_electrons_eV": 0.88, "least_unscreened_plasma_energy_over_polarisations_eV": 0.71, "polarisation_of_plasmon_and_onset": "along b", "lowest_plasmon_eV": 14.73, "interband_onset_eV": null, "reflectance_percent": {"450 nm": 49, "550 nm": 50, "633 nm": 51, "650 nm": 51}, "permittivity_at_633_nm": {"ε1": 7.7, "ε2": 21}, "interband_ε2": {"0.5 eV": 62, "0.75 eV": 37, "1 eV": 29, "1.25 eV": 24, "1.5 eV": 24, "2 eV": 21, "3 eV": 15, "5 eV": 11}, "colour_CIELAB": {"L*": 76, "a*": 0, "b*": 1, "C*": 1}, "sunlight_absorbed_by_an_opaque_piece_percent": 47, "daylight_through_a_10_nm_film_percent": 22, "width_of_hyperbolic_range_eV": 0.0, "absorption_of_a_small_sphere_in_water_um2_per_um3": {"400 to 700 nm": 13, "700 to 1350 nm": 4.3}, "mean_interband_ε2_from_800_to_2500_nm": 32}, "ground_state": {"method": "r²SCAN", "program": "dft", "energy_above_hull_meV_per_atom": 0, "magnetic_order": "antiferromagnetic"}, "notes_on_the_results": {"notes": ["The free electrons' plasma energy is 0.88 eV (0.7 along a, 1.1 along b and 0.8 along c). The plasmon is given for light polarised along b, where the crystal conducts best. That polarisation's ε₁ first rises through zero at 1.23 eV, but with an ε₂ of 24 that is too damped to count as a plasmon. The lowest zero that is sharp, or has little loss, is the plasmon at 14.73 eV.", "For light polarised along b, the ε₂ of the transitions between bands is already over 1 at 0.3 eV, the lowest energy that is looked at, so no onset is given. A clear window, in which it stays under 1 just above the plasmon, is looked for only where the plasmon lies under 5 eV.", "At 633 nm, depending on the polarisation, it reflects 52% along a, 49% along b and 51% along c, a contrast of 3 points.", "The absorption of a small sphere of it in water has no strong, clear peak between 0.5 and 5 eV, but rises to 39 μm² per μm³ by 5 eV. The sphere's plasmon needs ε₁ near −3.5 and a small ε₂.", "From 0.51 eV to 1.22 eV, ε₁ is negative for one polarisation and positive for another, and that is the widest of several such stretches. But to count as hyperbolic it has to be larger in size than ε₂ in both, and no such range is 0.05 eV wide. Within that stretch it comes nearest at 1.08 eV, where ε is 23 + 24i along a, −3.2 + 32i along b and 14 + 26i along c.", "The remaining notes are on the crystal's structure and ground state.", "The ground state's moments on uranium are the spins alone, without the orbital moments that spin–orbit coupling brings. The real moments on uranium, and their order, may be quite different, and in many such metals they vanish."]}, "run_times": {"this_property": ["r²SCAN single point with independent-particle optics (12 atoms, 384 k-points, 138 empty bands, spin-polarised): 4.9 h on 16 vCPUs (AMD EPYC)."]}}